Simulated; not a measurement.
{"formula": "TbMnO3", "space_group": "Pnma", "property": "the electronic and static permittivities, Born charges and optical vibrations at Γ", "method": {"name": "the dielectric response, starting from the crystal as relaxed in r²SCAN0", "program": "our DFT code", "run_in": "r²SCAN, with HSE06's ε∞", "as_run": ["A magnet's response isn't set up here in r²SCAN0, so the crystal was relaxed again in r²SCAN. Its cell is then 0.9% larger, and its gap on the k-mesh is 0.95 eV."], "in_general": "Perturbation theory gives the electronic permittivity and, except in most magnets, the Born charges. Where it can't take the ground state's functional, another stands in. Harmonic vibrations give the ions' part. Against measurements, r²SCAN's electronic permittivity was typically 5% off (HSE06's 2%), at worst 31% high or 66% low, and the top frequency 3%. Across 120 crystals, r²SCAN's static permittivity was typically 4% off below 20, and 21% above. Our DFT code gives the electrons' response and force constants. A repeat uses VASP. Our own scripts take slopes where runs give only forces or Berry phases, impose symmetry and sum rules, find the modes, and apply Gonze and Lee's formulas.", "caveats": ["Our DFT code calculated the vibrations at Γ and the Born charges in r²SCAN, from the forces and the Berry phases with atoms moved, for the relaxed crystal, in its magnetic order. Perturbation theory here doesn't take that functional with spin, so the electronic permittivity is HSE06's, on the same structure. In our tests HSE06's electronic permittivity was 5% below the measured one in MnO, and 7 to 25% below PBEsol+U's in four oxides.", "Our PAW files hold the 4f electrons of Tb in the core, as those of a trivalent ion, so its 4f moments and levels are left out unless a method treats that shell by name."]}, "notes": ["A magnet's response isn't set up here in r²SCAN0, so the crystal was relaxed again in r²SCAN. Its cell is then 0.9% larger, and its gap on the k-mesh is 0.95 eV.", "Our DFT code calculated the vibrations at Γ and the Born charges in r²SCAN, from the forces and the Berry phases with atoms moved, for the relaxed crystal, in its magnetic order. Perturbation theory here doesn't take that functional with spin, so the electronic permittivity is HSE06's, on the same structure. In our tests HSE06's electronic permittivity was 5% below the measured one in MnO, and 7 to 25% below PBEsol+U's in four oxides."], "structure": {"cell": {"a": 5.829, "b": 7.334, "c": 5.259}, "sites": [["Tb", "4c", 0.0838, 0.25, 0.4826], ["Mn", "4a", 0, 0, 0], ["O", "4c", 0.4656, 0.25, 0.6087], ["O", "8d", 0.1719, 0.5525, 0.7045]], "relaxed_in": "r²SCAN0", "starting_structure": "a measured one from the Crystallography Open Database"}, "values": {"electronic_permittivity": "4.92 (in HSE06, on the structure from r²SCAN)", "static_permittivity": 17.3, "refractive_index": "2.218 (in HSE06, on the structure from r²SCAN)", "birefringence": "0.09 (in HSE06, on the structure from r²SCAN)", "lowest_optical_vibration_at_Γ_in_cm⁻¹": "84 (in r²SCAN)", "highest_vibration_at_Γ_without_the_longitudinal_shift_in_cm⁻¹": "648 (in r²SCAN)", "highest_vibration_at_Γ_with_the_longitudinal_shift_in_cm⁻¹": 729}, "notes_on_the_results": {"notes": ["Electronic permittivity ε∞, with the ions held: 4.82 along a, 4.77 along b and 5.17 along c, with a mean of 4.92. Well below the gap and above the vibrations, the mean gives a refractive index of 2.218, and the birefringence is 0.090.", "Born charges in e, as means over directions: Tb +3.87 (principal values +3.59, +3.73 and +4.28), Mn +3.44 (principal values +2.58, +3.74 and +3.98), O1 −2.40 (principal values −3.35, −2.05 and −1.78), O2 −2.45 (principal values −3.24, −2.13 and −1.99).", "Static permittivity, with the ions free and the cell held: 14.9 along a, 16.2 along b and 20.8 along c, with a mean of 17.3. Of the 12.4 that the ions add to the mean, 1.77 comes from the vibration at 257 cm⁻¹ (kinetic energy 47% O and 45% Mn), 1.67 from that at 225 cm⁻¹ (70% Mn, 17% O and 13% Tb) and 1.59 from that at 372 cm⁻¹ (72% O and 27% Mn). The lowest vibration that adds 0.1 or more is at 167 cm⁻¹ (51% Mn, 31% Tb and 18% O), and adds 1.09. The polar vibrations' mean frequency, weighted by what each adds and taken over inverse squares, is 248 cm⁻¹.", "Optical vibrations at Γ, without the longitudinal shift, run from 84 to 648 cm⁻¹, and number 57. The lowest one's kinetic energy is 84% Tb and 13% Mn, and the highest one's 98% O. With the field that a long polar wave brings, the highest frequency in any direction is 729 cm⁻¹, and that vibration's kinetic energy is 79% O and 20% Mn.", "For comparison, the crystal was relaxed again and calculated wholly in PBEsol, with a U of 3.9 eV on Mn. Its volume there is the same. That gives a mean electronic permittivity of 6.25 and a static one of 18.1, with the lowest vibration at 85 cm⁻¹."]}, "run_times": {"this_calculation": ["Our DFT code, r²SCAN single point (20 atoms, 54 k-points, spin-polarised): 40 s on 4 vCPUs (Intel Xeon).", "Our DFT code, r²SCAN single point, 2 runs (20 atoms, spin-polarised): 40 s (160 k-points) and 52 s (192 k-points) on 16 vCPUs (Intel Xeon).", "Our DFT code, r²SCAN relaxation, 2 runs (20 atoms, spin-polarised): 44 s (90 k-points, 2 steps) and 76 s (54 k-points, 8 steps) on 16 vCPUs (Intel Xeon).", "Our DFT code, r²SCAN single point with band energies, 3 runs (20 atoms, 160 k-points, spin-polarised): from 38 s (bands at 15 k-points) to 66 s (bands at 181 k-points) on 16 vCPUs (Intel Xeon), summing to 2.4 min.", "Our DFT code, r²SCAN finite-difference Γ-point phonons with their ground state (20 atoms, 96 k-points, spin-polarised): 8.9 min on 16 vCPUs (AMD EPYC).", "Our DFT code, r²SCAN single point with Berry-phase polarisation, 18 runs (20 atoms, 245 k-points, spin-polarised): 1.9 to 4.4 min each on 16 vCPUs, summing to 64 min.", "Our DFT code, HSE06 single point (20 atoms, 36 k-points, spin-polarised): 4.0 min on 16 vCPUs (Intel Xeon).", "Our DFT code, HSE06 DFPT permittivity and Born charges with their ground state (20 atoms, 36 k-points, spin-polarised): 16 min on 32 vCPUs (AMD EPYC).", "Our DFT code, PBEsol+U single point, 4 runs (20 atoms, spin-polarised): from 15 s (24 k-points, light settings) to 29 s (54 k-points) on 4 vCPUs (Intel Xeon), summing to 84 s.", "Our DFT code, PBEsol+U single point (20 atoms, 160 k-points, spin-polarised): 23 s on 16 vCPUs (Intel Xeon).", "Our DFT code, PBEsol+U search for the lowest filling of the orbitals, 2 runs (20 atoms, 18 k-points, spin-polarised, light settings): 11 to 19 s each on 4 vCPUs (Intel Xeon).", "Our DFT code, PBEsol+U relaxation (20 atoms, 54 k-points, spin-polarised, 6 steps): 59 s on 16 vCPUs (Intel Xeon).", "Our DFT code, PBEsol+U single point with band energies, 3 runs (20 atoms, 160 k-points, spin-polarised): from 29 s (bands at 23 k-points) to 55 s (bands at 97 k-points) on 16 vCPUs (Intel Xeon), summing to 2.1 min.", "Our DFT code, PBEsol+U DFPT Γ-point phonons, permittivity and Born charges with their ground state (20 atoms, 72 k-points, 288-point k-mesh for the field's response in a reduced basis, spin-polarised): 30 min on 16 vCPUs (Intel Xeon).", "Together these used 40 vCPU-hours."]}}